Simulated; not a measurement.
{"formula": "Ba3Sr4(BO3)3F5", "space_group": "P6_3mc", "property": "band gap under pressure", "method": {"name": "r²SCAN, from cells of slightly less and more volume with the shape and atoms relaxed, at 0 K", "program": "dft", "known_error": "In our tests of r²SCAN on nine mostly stiff crystals without moments, the gap's dE/d ln V was on average 1.0 eV from the measured one and its dE/dP 7 meV per GPa, though a soft crystal's error per GPa can be many times that."}, "notes": ["The remaining notes are on the crystal's structure and ground state.", "The gap in r²SCAN is typically 20 to 30% too narrow, by our tests."], "caution": "The crystal's structure or ground state is in some doubt; see the notes after the results.", "structure": {"cell": {"a": 10.732, "c": 7.048}, "sites": [["Ba", "6c", 0.1409, 0.8591, 0], ["Sr", "2b", "1/3", "2/3", 0.2306], ["Sr", "6c", 0.4642, 0.5358, 0.6581], ["B", "6c", 0.1889, 0.8111, 0.4383], ["O", "6c", 0.1657, 0.8343, 0.6241], ["O", "12d", 0.0906, 0.402, 0.3444], ["F", "2a", 0, 0, 0.3993], ["F", "2b", "1/3", "2/3", 0.579], ["F", "6c", 0.4223, 0.5777, -0.0169]], "relaxed_in": "r²SCAN", "starting_structure": "a measured one from the Crystallography Open Database"}, "values": {"gap_slope_with_pressure_meV_per_GPa": 24.8, "gap_slope_with_log_volume_eV": -1.87, "least_direct_gap_slope_with_log_volume_eV": -1.97, "hydrostatic_bulk_modulus_GPa": 75.4}, "ground_state": {"method": "r²SCAN", "program": "dft", "energy_above_hull_meV_per_atom": 0, "band_gap_eV": 5.05, "magnetic_order": "none"}, "notes_on_the_results": {"notes": ["With 2% less and more volume (steps of 0.02 in ln V), and the shape and atoms relaxed, the pressure changes by +1.58 and −1.44 GPa, which is a bulk modulus of 75.4 GPa. Each 1% of volume changes a by 0.37% and c by 0.26%.", "The r²SCAN gap changes by +38 meV when squeezed and by −37 meV when stretched, so dE/d ln V is −1.87 eV and dE/dP is 24.8 meV per GPa.", "The least direct gap changes by +40 meV when squeezed and by −39 meV when stretched, so its dE/d ln V is −1.97 eV and its dE/dP is 26.1 meV per GPa.", "The remaining notes are on the crystal's structure and ground state.", "The crystal's relaxation moved far from the starting structure."]}, "run_times": {"this_property": ["r²SCAN relaxation in a fixed cell, 5 runs (48 atoms, 96 k-points): from 41 s (1 step) to 2.3 min (5 steps) on 16 vCPUs (AMD EPYC), summing to 8.0 min.", "r²SCAN single point with band energies, 3 runs (48 atoms, 36 k-points, bands at 18 k-points): 41 to 44 s each on 16 vCPUs (AMD EPYC), summing to 2.1 min.", "Together these used 2.7 vCPU-hours."]}}